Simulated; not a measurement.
{"material": "amorphous Sc₀.₈Y₀.₂O₁.₅ on monolayer MoS₂", "family": "amorphous insulators on monolayer channels", "design": {"channel": "MoS2", "host": "Sc", "guest": "Y", "share": 0.2, "nitrogen": 0}, "what": "one cell of amorphous Sc₀.₈Y₀.₂O₁.₅", "formula": "Sc32Y8O60", "method": "Quenched from the melt with the learned potential PET-MAD, which also gave the vibrations, and relaxed with its cell in r²SCAN (our DFT code). The gap with vibrations is from one snapshot, so its difference from the gap at rest is noisy. A gap is at Γ. It passes over one filled level for every 20 anions, and up to as many empty ones that are spread over fewer than ten atoms. The optical permittivity is from r²SCAN in VASP.", "check_against_measurements": {"summary": "This method failed its check, against 20 barriers for holes by photoemission on MoS₂ and WS₂ of one or more layers. A change of insulator was 1.31 eV off (root mean square), where 0.5 was allowed and predicting no change gives 1.28. The values were 1.0 eV off, and the worst, one each of TiO₂ and ZnO, 2.5 eV. Three changes of channel on silica were 0.95 eV off, against 0.57. Six conduction edges by internal photoemission were from 0.4 eV too low to 1.4 eV too high. These figures are from before hydrogen was tethered to the anions in the melt. The channel's gap, which the barrier for electrons subtracts, is unchecked, as are the density, the permittivity and the bonds.", "properties": {}}, "caveats": ["By our own rule, a cell is partly crystallised if its cations' strongest Bragg peak is over half a perfect crystal's. Glassy ones have 0.15 to 0.4 of it, and some lie between.", "The hybrid's gaps of these glasses can miss those of real films by about 2 eV either way. Silica's is 9.9 eV against a measured 8.9 (Afanas'ev and Stesmans, 2000)."], "quench_ps": 14.1, "partly_crystallised": false, "gap_ev": {"r2scan": 4.398, "hse06": 5.515, "dielectric_dependent_pbe0": 6.259, "dielectric_dependent_pbe0_with_vibrations": 6.122}, "cations": {"Sc": {"anions_around": 5.781, "median_bond_angstrom": 2.097}, "Y": {"anions_around": 6.375, "median_bond_angstrom": 2.288}}, "largest_force_left_ev_angstrom": 0.039, "structure_from_learned_potential": {"lattice_angstrom": [[10.961, 0.0, 0.0], [0.0, 10.961, 0.0], [0.0, 0.0, 10.961]], "sites_fractional": [["O", 0.2567, 0.5154, 0.4394], ["Sc", 0.3502, 0.9001, 0.7552], ["O", 0.0593, 0.5428, 0.6077], ["O", 0.2659, 0.4744, 0.1526], ["Sc", 0.6149, 0.5717, 0.0953], ["Sc", 0.3878, 0.5643, 0.2781], ["O", 0.2748, 0.1816, 0.8316], ["Sc", 0.0938, 0.4338, 0.4571], ["O", 0.5125, 0.4357, 0.1838], ["O", 0.5564, 0.3782, 0.6716], ["Sc", 0.8617, 0.214, 0.7855], ["O", 0.9581, 0.4232, 0.1389], ["Y", 0.8346, 0.4632, 0.3191], ["O", 0.8277, 0.2457, 0.6043], ["O", 0.7014, 0.4273, 0.9975], ["Sc", 0.6735, 0.2332, 0.0182], ["Sc", 0.8771, 0.0129, 0.9981], ["Sc", 0.3467, 0.6212, 0.8356], ["O", 0.2718, 0.9333, 0.1047], ["Sc", 0.6438, 0.0235, 0.805], ["O", 0.6791, 0.3424, 0.4346], ["O", 0.7416, 0.2343, 0.2024], ["Y", 0.9406, 0.2294, 0.1872], ["Sc", 0.3815, 0.3385, 0.0851], ["O", 0.5681, 0.8684, 0.3321], ["O", 0.461, 0.0394, 0.8557], ["O", 0.2634, 0.1874, 0.0924], ["O", 0.3429, 0.7324, 0.6804], ["O", 0.8699, 0.2278, 0.9809], ["Y", 0.6574, 0.7014, 0.3813], ["Y", 0.7807, 0.708, 0.8228], ["O", 0.066, 0.0298, 0.5637], ["Sc", 0.4591, 0.2175, 0.7643], ["O", 0.0636, 0.6941, 0.1349], ["O", 0.9081, 0.6047, 0.96], ["O", 0.7494, 0.6145, 0.2219], ["O", 0.7049, 0.7284, 0.0169], ["O", 0.4872, 0.6863, 0.168], ["O", 0.0436, 0.1148, 0.3226], ["Sc", 0.4173, 0.115, 0.4727], ["Sc", 0.2276, 0.635, 0.5827], ["Sc", 0.118, 0.7089, 0.3098], ["Sc", 0.9717, 0.1786, 0.4891], ["O", 0.5714, 0.0953, 0.6327], ["O", 0.5131, 0.5951, 0.9214], ["O", 0.3554, 0.232, 0.6104], ["Sc", 0.692, 0.1588, 0.5091], ["O", 0.9504, 0.8523, 0.9464], ["Sc", 0.9214, 0.9411, 0.338], ["Sc", 0.1971, 0.1449, 0.671], ["O", 0.7866, 0.5616, 0.4944], ["O", 0.4526, 0.3377, 0.9171], ["O", 0.2963, 0.7266, 0.314], ["O", 0.4096, 0.2865, 0.3832], ["O", 0.1768, 0.9182, 0.8077], ["O", 0.0959, 0.8906, 0.3016], ["O", 0.1901, 0.6216, 0.9247], ["Sc", 0.5688, 0.2875, 0.2922], ["Sc", 0.1772, 0.05, 0.2104], ["O", 0.7137, 0.543, 0.7465], ["O", 0.5754, 0.1171, 0.3717], ["O", 0.6962, 0.0471, 0.0057], ["Sc", 0.096, 0.4195, 0.7417], ["O", 0.8274, 0.0691, 0.4281], ["O", 0.3134, 0.0112, 0.3466], ["Y", 0.6527, 0.0141, 0.2126], ["O", 0.9019, 0.7689, 0.6801], ["Sc", 0.5922, 0.4441, 0.8442], ["Y", 0.4154, 0.4163, 0.5349], ["O", 0.5069, 0.9307, 0.1003], ["Y", 0.1616, 0.8131, 0.9826], ["O", 0.0043, 0.5725, 0.3698], ["O", 0.3634, 0.7966, 0.9116], ["O", 0.8408, 0.9282, 0.1734], ["Sc", 0.8756, 0.7278, 0.0918], ["O", 0.0396, 0.1462, 0.7893], ["O", 0.8299, 0.0258, 0.8001], ["Sc", 0.8867, 0.4259, 0.9605], ["O", 0.8507, 0.7911, 0.4082], ["Sc", 0.4092, 0.8508, 0.2407], ["O", 0.1012, 0.379, 0.9335], ["O", 0.6201, 0.8422, 0.814], ["O", 0.3094, 0.9991, 0.5953], ["O", 0.1168, 0.7642, 0.5069], ["O", 0.1044, 0.2948, 0.5905], ["Sc", 0.537, 0.7957, 0.9723], ["Sc", 0.1166, 0.5214, 0.0612], ["Sc", 0.9343, 0.6769, 0.5274], ["Sc", 0.3986, 0.0617, 0.0286], ["O", 0.5109, 0.1887, 0.1201], ["Sc", 0.7355, 0.4242, 0.6073], ["O", 0.9138, 0.3932, 0.7782], ["O", 0.2818, 0.4954, 0.7032], ["O", 0.6631, 0.2263, 0.8307], ["O", 0.9644, 0.3269, 0.3791], ["Y", 0.994, 0.9338, 0.7336], ["Sc", 0.1336, 0.1971, 0.9437], ["O", 0.0413, 0.0842, 0.0722], ["Sc", 0.1908, 0.9304, 0.468], ["O", 0.5069, 0.5689, 0.4204]]}, "structure_after_r2scan": {"lattice_angstrom": [[10.927, -0.159, 0.101], [-0.159, 11.082, 0.028], [0.101, 0.028, 10.872]], "sites_fractional": [["O", 0.2636, 0.5046, 0.4345], ["Sc", 0.3526, 0.9035, 0.7524], ["O", 0.0675, 0.5437, 0.6052], ["O", 0.2659, 0.471, 0.1504], ["Sc", 0.6134, 0.5722, 0.0982], ["Sc", 0.3841, 0.5625, 0.2786], ["O", 0.277, 0.1808, 0.8297], ["Sc", 0.0958, 0.4332, 0.4543], ["O", 0.5116, 0.4369, 0.1892], ["O", 0.5587, 0.3754, 0.6752], ["Sc", 0.8638, 0.2139, 0.7871], ["O", 0.9565, 0.4278, 0.136], ["Y", 0.8365, 0.4657, 0.3202], ["O", 0.8298, 0.2455, 0.6041], ["O", 0.6974, 0.4284, 0.9988], ["Sc", 0.6724, 0.2335, 0.0172], ["Sc", 0.8758, 0.0119, 0.9995], ["Sc", 0.3463, 0.6266, 0.8284], ["O", 0.265, 0.9327, 0.1019], ["Sc", 0.6441, 0.0225, 0.8084], ["O", 0.678, 0.343, 0.4378], ["O", 0.7417, 0.2332, 0.2031], ["Y", 0.9399, 0.234, 0.1845], ["Sc", 0.3823, 0.3352, 0.0907], ["O", 0.5686, 0.8623, 0.3327], ["O", 0.4598, 0.0393, 0.8578], ["O", 0.2633, 0.1854, 0.0931], ["O", 0.3455, 0.7388, 0.6732], ["O", 0.8683, 0.2339, 0.9804], ["Y", 0.6615, 0.7019, 0.3895], ["Y", 0.775, 0.7103, 0.825], ["O", 0.0664, 0.0317, 0.5619], ["Sc", 0.4637, 0.214, 0.7632], ["O", 0.0621, 0.6938, 0.1315], ["O", 0.8998, 0.6086, 0.9591], ["O", 0.7477, 0.6146, 0.2247], ["O", 0.7011, 0.731, 0.0214], ["O", 0.479, 0.6865, 0.1612], ["O", 0.0395, 0.1172, 0.3196], ["Sc", 0.4147, 0.1152, 0.4677], ["Sc", 0.2392, 0.6363, 0.5687], ["Sc", 0.1108, 0.7156, 0.3072], ["Sc", 0.9725, 0.179, 0.488], ["O", 0.5719, 0.0927, 0.6374], ["O", 0.5094, 0.5956, 0.9195], ["O", 0.3598, 0.2311, 0.6093], ["Sc", 0.6918, 0.1595, 0.5114], ["O", 0.948, 0.8537, 0.9461], ["Sc", 0.9185, 0.9435, 0.3397], ["Sc", 0.1985, 0.1459, 0.6698], ["O", 0.7902, 0.5593, 0.4982], ["O", 0.4577, 0.3284, 0.9225], ["O", 0.291, 0.7221, 0.3215], ["O", 0.4095, 0.2823, 0.3796], ["O", 0.1773, 0.9198, 0.8047], ["O", 0.0932, 0.895, 0.3042], ["O", 0.1864, 0.6205, 0.917], ["Sc", 0.5719, 0.2865, 0.2919], ["Sc", 0.1733, 0.0498, 0.2086], ["O", 0.7176, 0.5413, 0.7505], ["O", 0.5757, 0.1164, 0.3735], ["O", 0.6949, 0.0485, 0.0075], ["Sc", 0.1014, 0.4216, 0.7389], ["O", 0.825, 0.0663, 0.4337], ["O", 0.3135, 0.0084, 0.3436], ["Y", 0.6505, 0.0141, 0.2137], ["O", 0.9001, 0.7702, 0.6804], ["Sc", 0.5872, 0.4474, 0.847], ["Y", 0.4201, 0.4127, 0.5342], ["O", 0.5021, 0.9309, 0.1031], ["Y", 0.1601, 0.8109, 0.9774], ["O", 0.0085, 0.5713, 0.3694], ["O", 0.361, 0.7965, 0.9088], ["O", 0.8371, 0.9305, 0.1755], ["Sc", 0.8728, 0.7282, 0.0924], ["O", 0.0408, 0.1474, 0.7902], ["O", 0.8306, 0.0257, 0.8022], ["Sc", 0.8829, 0.4309, 0.957], ["O", 0.8607, 0.7854, 0.4069], ["Sc", 0.4078, 0.8478, 0.2453], ["O", 0.1039, 0.3796, 0.9309], ["O", 0.6176, 0.8424, 0.8175], ["O", 0.3088, 0.0011, 0.5943], ["O", 0.1193, 0.7626, 0.5084], ["O", 0.1076, 0.2965, 0.5892], ["Sc", 0.531, 0.7927, 0.979], ["Sc", 0.1187, 0.5197, 0.0599], ["Sc", 0.9402, 0.674, 0.5327], ["Sc", 0.3972, 0.0611, 0.0314], ["O", 0.5108, 0.188, 0.1246], ["Sc", 0.7414, 0.4209, 0.6138], ["O", 0.916, 0.3943, 0.7745], ["O", 0.2904, 0.4998, 0.6956], ["O", 0.6677, 0.2218, 0.83], ["O", 0.9635, 0.3274, 0.3769], ["Y", 0.9931, 0.9344, 0.7354], ["Sc", 0.1352, 0.1995, 0.9423], ["O", 0.0375, 0.0878, 0.0703], ["Sc", 0.1896, 0.9294, 0.4704], ["O", 0.5068, 0.5717, 0.4205]]}, "run_times": ["r²SCAN and HSE06 on the channel in our DFT code, 2 runs (3 to 12 atoms): 8 to 30 s each on 16 vCPUs (AMD EPYC, Intel Xeon).", "melt, quench and vibrations of the glass with PET-MAD, 6 runs (100 atoms): 1,062 to 2,041 s each on 4 vCPUs (AMD EPYC, Intel Xeon).", "r²SCAN relaxation of the glass in our DFT code, 6 runs (100 atoms): 71 to 405 s each on 16 vCPUs (AMD EPYC, Intel Xeon).", "levels of the glass in our DFT code, once with HSE06 and twice with dielectric-dependent PBE0, 6 runs (100 atoms): 217 to 459 s each on 16 vCPUs (AMD EPYC, Intel Xeon).", "melt and quench of the film with PET-MAD, 16 runs (127 atoms): 1,062 to 2,477 s each on 4 vCPUs (AMD EPYC, Intel Xeon).", "relaxation of the sheet on the film with PET-MAD and D3, 16 runs (163 atoms): 277 to 875 s each on 4 vCPUs (AMD EPYC, Intel Xeon).", "r²SCAN+rVV10 relaxation of the stack in our DFT code, 16 runs (163 atoms): 62 to 233 s each on 16 vCPUs (AMD EPYC, Intel Xeon)."]}